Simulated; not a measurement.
{"formula": "ScAm2NbO6", "space_group": "P2_1/c", "property": "relaxed structure and formation energy", "method": {"name": "r²SCAN", "program": "dft", "known_error": "On compounds of Pa to Cm in our tests, with or without rVV10, it missed over 50 measured formation enthalpies by 0.07 to 0.08 eV per atom and 147 volumes by 2.2% on average."}, "notes": ["DFT took every step of the relaxation. No distortion of lower symmetry was looked for, except any that an order of spins or orbitals brings, so the crystal may be unstable against one.", "The values with spin–orbit coupling rest on a further run, with no atom moved and the spins started along c. All the others leave it out. With Pa to Cm we haven't tested the coupling's effect on the formation energy against measurement, and it can differ much between functionals and between programs.", "The hull is built from a list of measured and predicted phases of these elements, in the same method. Most of those were relaxed by a learned potential and then loosely by DFT, which in a few left the potential's cell as it was.", "In our tests the cohesive energies of 22 transition metals missed by 0.4 eV per atom on average, and a compound carries its elements' errors in proportion.", "In our tests the cohesive energies of Th to Cm missed by up to 1 eV per atom.", "The density takes Am's mass number as 243.", "A label such as O1 counts that element's sites, in the structure's order.", "Rough estimates, from structures that learned potentials relaxed, put some other structures of this formula higher, and DFT didn't calculate them.", "Nearly all the compounds of Am from which the hull is built are copies of like elements' compounds, so a missing competing phase is likelier than usual.", "A partly filled 5f shell has several states in r²SCAN, and a calculation can end in one that is up to 0.1 eV per atom above the lowest, with another gap and another ranking of the magnetic orders. In our tests against measurement, r²SCAN bound trivalent americium too weakly, by about 0.8 eV for each Am atom, and tetravalent by 0.4. So it can make americium divalent where it really isn't.", "The moments on americium are the spins alone, without the orbital moment. In trivalent americium, the usual kind, the orbital moment cancels the spin, so americium may really have no moment.", "Americium has no stable isotope, so this crystal is radioactive.", "With spin–orbit coupling a gap in r²SCAN is usually too narrow, so it needn't be nearer the real one than the gap without.", "r²SCAN can choose the wrong magnetic order, or give one to a crystal that really has none."], "structure": {"cell": {"a": 5.643, "b": 5.742, "c": 9.794, "beta": 125.11}, "sites": [["Sc", "2a", 0, 0, 0], ["Am", "4e", 0.264, 0.0502, 0.7504], ["Nb", "2d", 0.5, 0, 0.5], ["O", "4e", 0.1699, 0.0183, 0.2554], ["O", "4e", 0.26, 0.7069, 0.0442], ["O", "4e", 0.3422, 0.218, 0.0476]], "relaxed_in": "r²SCAN", "before_relaxation": {"source": "a guess, made by putting other elements into another crystal's structure, with its cell estimated from like compounds, by learned potentials and a fit to DFT's volumes", "space_group": "P2_1/c", "cell": {"a": 5.666, "b": 5.729, "c": 9.82, "beta": 125.16}, "sites": [["Sc", "2a", 0, 0, 0], ["Am", "4e", 0.2604, 0.0445, 0.7496], ["Nb", "2d", 0.5, 0, 0.5], ["O", "4e", 0.1702, 0.0202, 0.2548], ["O", "4e", 0.2587, 0.7067, 0.0439], ["O", "4e", 0.3409, 0.2156, 0.0465]]}}, "values": {"formation_energy_eV_per_atom": -3.291, "energy_above_hull_meV_per_atom": 0, "cohesive_energy_eV_per_atom": 6.5, "band_gap_eV": 0.26, "gap_is_direct": false, "least_direct_gap_eV": 0.36, "density_g_per_cm3": 9.21, "volume_Å3_per_atom": 12.98, "magnetic_order": "antiferromagnetic", "kind_of_order_is_decided_in_this_method": true, "net_moment_μB_per_formula_unit": 0.0, "formation_energy_with_spin_orbit_eV_per_atom": -3.275, "band_gap_with_spin_orbit_eV": 0.0, "dimensions_of_bonding": 3, "is_polar": false, "nearest_neighbours_Å": {"Nb–O": 2.02, "Sc–O": 2.1, "Am–O": 2.45}, "neighbours": {"Sc": "6 O (2 at 2.10, 2 at 2.11 and 2 at 2.12 Å) [ScO₆ octahedron]", "Am": "8 O at 2.45 to 2.85 Å [2 more O at 3.25 to 3.31 Å]", "Nb": "6 O (2 at 2.02 and 4 at 2.03 Å) [NbO₆ octahedron]", "O1": "1 Nb at 2.02 Å, 1 Sc at 2.10 Å (Nb–O–Sc 152°) and 2 Am at 2.45 and 2.54 Å", "O2": "1 Nb at 2.03 Å, 1 Sc at 2.11 Å (Nb–O–Sc 154°) and 3 Am (1 at 2.49, 1 at 2.64 and 1 at 2.84 Å)", "O3": "1 Nb at 2.03 Å, 1 Sc at 2.12 Å (Nb–O–Sc 153°) and 3 Am (1 at 2.48, 1 at 2.63 and 1 at 2.85 Å)"}, "shortest_distances_of_other_pairs_Å": {"Am–Nb": 3.27, "Sc–Am": 3.27, "Am–Am": 3.92}, "lowest_mixture_of_other_formulas": [{"formula": "Am3NbO7", "space_group": "Cmcm", "share_of_atoms": 0.66, "formation_energy_eV_per_atom": -3.226, "structure_is_by_analogy": true}, {"formula": "Sc2O3", "space_group": "Ia-3", "share_of_atoms": 0.25, "formation_energy_eV_per_atom": -3.857, "structure_is_from": "the Materials Project"}, {"formula": "Am2O3", "space_group": "Ia-3", "share_of_atoms": 0.05, "formation_energy_eV_per_atom": -3.215}, {"formula": "Nb", "share_of_atoms": 0.04}], "energy_above_that_mixture_meV_per_atom": -36}, "notes_on_the_results": {"notes": ["Through its 6 O, Sc shares faces with 2 Am, edges with 4 Am, and corners with 2 Am and 6 Nb. Through its 8 O, Am shares faces with 1 Sc and 1 Nb, edges with 2 Sc, 4 Am and 2 Nb, and corners with 1 Sc, 6 Am and 1 Nb. Through its 6 O, Nb shares faces with 2 Am, edges with 4 Am, and corners with 6 Sc and 2 Am.", "The formation energy is relative to hcp Sc (ferromagnetic in r²SCAN, unlike the real metal; the moments lower that metal by about 40 meV per Sc atom), distorted double hcp Am (antiferromagnetic in r²SCAN, unlike the real metal), bcc Nb and O₂ molecules.", "The relaxed crystal is itself among the listed phases, one built by analogy with a form of Sr₂ScNbO₆.", "The band gap is indirect, from a point near k = (0, 0.48, 0.4) to Γ. The least direct gap lies at Γ. r²SCAN puts the filled 5f levels of americium too high and the empty ones too low, so the real gap may be much wider than r²SCAN's, as it was by 1.5 to 2 eV in our tests of three dioxides. Here k is in the reciprocal axes of the conventional cell.", "With spin–orbit coupling any gap is at most 0.04 eV."]}, "run_times": {"relaxation_and_ground_state": ["r²SCAN single point (20 atoms, 36 k-points, spin-polarised): 88 s on 4 vCPUs (Intel Xeon).", "r²SCAN single point, 17 runs (spin-polarised): from 29 s (20 atoms, 96 k-points, light settings) to 2.9 min (20 atoms, 350 k-points) on 16 vCPUs (Intel Xeon), summing to 21 min.", "r²SCAN relaxation, 2 runs (20 atoms, spin-polarised): 3.3 min (72 k-points, 6 steps) and 4.7 min (150 k-points, 7 steps) on 16 vCPUs (Intel Xeon).", "r²SCAN single point with band energies, 3 runs (20 atoms, spin-polarised): from 67 s (54 k-points, bands at 14 k-points) to 3.1 min (150 k-points, bands at 161 k-points) on 16 vCPUs (Intel Xeon), summing to 6.4 min.", "r²SCAN+SOC single point with band energies (20 atoms, 54 k-points, bands at 14 k-points): 6.6 min on 16 vCPUs (Intel Xeon).", "Together these used 11 vCPU-hours."]}}